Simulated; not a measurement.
{"formula": "Sb2Se3", "space_group": "Pnma", "property": "relaxed structure and ground state", "method": {"name": "r²SCAN+D3", "program": "dft", "in_general": "The crystal is relaxed with density functional theory in a plane-wave PAW code, using r²SCAN+D3, with spin. That is r²SCAN, a meta-GGA functional, with the D3(BJ) correction for dispersion forces. DFT starts from a learned potential's guess (PET-MAD or PET-OMat) where that lies near the starting structure, and from the starting structure too where the guess goes far. A few collinear magnetic orders are tried wherever a moment survives, and the relaxation keeps the starting symmetry unless such an order lowers it. All this is at 0 K, for perfectly ordered crystals, without zero-point energy, spin–orbit coupling or a Hubbard U. D3 adds an attraction between pairs of atoms, whose strength goes by their elements and their numbers of neighbours. It is used with Becke–Johnson damping and without its three-body term. D4 has one, but its pair terms differ too, since they depend on charges and have other fitted numbers. In the binding between layers, chains or molecules, that difference outweighed the triples in about half of 38 crystals that we compared. For some elements the pairs' strength can change abruptly with the number of neighbours, which put steps of up to 75 meV per atom in the energies of their measured crystals as we scaled the cells. Such steps turned up with Cr, Mn, Fe, Co, Ni, Ge, Mo, Tc, Ru, Pd, In, Sn, W, Re, Tl and Pb, though seldom with some of them."}, "values": {"volume_Å3_per_atom": 27.73, "density_g_per_cm3": 5.75, "formation_energy_eV_per_atom": -0.29, "band_gap_eV": 1.13, "least_direct_gap_eV": 1.16, "magnetic_order": "none"}, "structure": {"cell": {"a": 12.003, "b": 3.985, "c": 11.593}, "sites": [["Sb", "4c", 0.0305, 0.25, 0.1709], ["Sb", "4c", 0.3552, 0.25, 0.9616], ["Se", "4c", 0.053, 0.25, 0.6286], ["Se", "4c", 0.2104, 0.25, 0.3062], ["Se", "4c", 0.3721, 0.25, 0.5542]], "relaxed_in": "r²SCAN+D3", "starting_structure": "a measured one from the Crystallography Open Database", "before_relaxation": {"space_group": "Pnma", "cell": {"a": 11.68, "b": 3.98, "c": 11.58}, "sites": [["Sb", "4c", 0.0305, 0.25, 0.172], ["Sb", "4c", 0.3522, 0.25, 0.9603], ["Se", "4c", 0.0534, 0.25, 0.6268], ["Se", "4c", 0.2132, 0.25, 0.3065], ["Se", "4c", 0.3698, 0.25, 0.5566]]}}, "measured": ["Measured at an unlisted temperature: a = 11.680 Å, b = 3.980 Å and c = 11.580 Å (Zeitschrift für anorganische und allgemeine Chemie 263, 280, 1953; COD 1537807). The relaxed volume is 3.0% larger. In the measured cell, the relaxed fractional coordinates put every atom within 0.04 Å of its measured place."], "notes_on_the_results": {"notes": ["Relaxed Sb₂Se₃: space group Pnma, 20 atoms in the primitive cell, 27.73 Å³ per atom, 5.75 g/cm³", "Neighbours: Sb1 has 6 Se (3 at 2.67 to 2.68 and 3 at 3.22 to 3.23 Å) [SbSe₃ trigonal pyramid; 1 more Se at 3.85 Å]. Sb2 has 5 Se (1 at 2.59, 2 at 2.80 and 2 at 2.99 Å) [SbSe₅ square pyramid; 2 more Se at 3.55 Å]. Se1 has 5 Sb (1 at 2.59, 2 at 2.99 and 2 at 3.22 Å). Se2 has 3 Sb (1 at 2.67 and 2 at 2.80 Å). Se3 has 3 Sb (2 at 2.68 and 1 at 3.23 Å, the nearest two 96° apart). The shortest Sb–Sb distance is 3.99 Å.", "The strongest bonds, judged by their lengths, form chains, and the shortest contact between those is Sb–Se at 3.23 Å.", "Formation energy: −0.290 eV per atom, from rhombohedral Sb (space group R-3m) and trigonal Se (space group P3_121).", "Magnetism: no moments survive from a start with parallel spins.", "Band gap (r²SCAN+D3): 1.13 eV, indirect, from a point near k = (0, 0, 0.18) to a point near k = (0, 0, 0.33). At their nearest, the two edges' k-points lie 0.08 Å⁻¹ apart. The least direct gap is 1.16 eV, at a point near k = (0, 0, 0.22). Here k is in the reciprocal axes of the conventional cell."]}, "run_times": {"this_calculation": ["r²SCAN+D3 single point (20 atoms, 20 k-points, spin-polarised): 2.9 min on 4 vCPUs (Intel Xeon).", "r²SCAN+D3 relaxation, 2 runs (20 atoms): 62 s (20 k-points, 12 steps) and 2.0 min (84 k-points, 4 steps) on 16 vCPUs.", "r²SCAN+D3 single point with band energies, 3 runs (20 atoms, 20 k-points): from 17 s (bands at 37 k-points) to 52 s (bands at 59 k-points) on 16 vCPUs (Intel Xeon), summing to 1.8 min.", "s-dftd3, D3 dispersion energies at several volumes (20 atoms): 2 s on 4 vCPUs (AMD EPYC).", "Together these used 88 vCPU-minutes."]}}